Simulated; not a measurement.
{"formula": "Ac2IrO6", "space_group": "P2_1/c", "property": "relaxed structure and formation energy", "method": {"name": "r²SCAN", "program": "dft", "known_error": "On oxides and halides in our tests, it missed measured formation enthalpies by 0.07 eV per atom and volumes by 1% on average."}, "notes": ["A learned potential took the relaxation's first steps, and DFT finished it. No distortion of lower symmetry was looked for, except any that an order of spins or orbitals brings, so the crystal may be unstable against one.", "The values with spin–orbit coupling rest on a further run, with no atom moved and the spins started along c. All the others leave it out.", "The hull is built from a list of measured and predicted phases of these elements, in the same method. Most of those were relaxed by a learned potential and then loosely by DFT, which in a few left the potential's cell as it was.", "In our tests the cohesive energies of 22 transition metals missed by 0.4 eV per atom on average, and a compound carries its elements' errors in proportion.", "A label such as O1 counts that element's sites, in the structure's order.", "The formation energy is relative to fcc Ac, fcc Ir and O₂ molecules.", "Our list of phases has no other structure of this formula, so none was compared.", "Actinium has no stable isotope, so this crystal is radioactive.", "With spin–orbit coupling a gap in r²SCAN is usually too narrow, so it needn't be nearer the real one than the gap without.", "The magnetic orders were compared without spin–orbit coupling, which is strong on Ir, and can change which is lowest.", "r²SCAN can choose the wrong magnetic order, or give one to a crystal that really has none."], "caution": "Some of these results are doubtful; see the notes after them.", "structure": {"cell": {"a": 5.575, "b": 6.498, "c": 9.283, "beta": 122.28}, "sites": [["Ac", "4e", 0.2792, 0.0904, 0.7446], ["Ir", "2a", 0, 0, 0], ["O", "4e", 0.1254, 0.0427, 0.235], ["O", "4e", 0.1975, 0.7376, 0.0596], ["O", "4e", 0.3353, 0.1456, 0.0416]], "relaxed_in": "r²SCAN", "before_relaxation": {"source": "a calculated one from the Alexandria database", "space_group": "P2_1/c", "cell": {"a": 5.652, "b": 6.519, "c": 9.366, "beta": 122.55}, "sites": [["Ac", "4e", 0.2787, 0.0926, 0.7466], ["Ir", "2a", 0, 0, 0], ["O", "4e", 0.1183, 0.0454, 0.2351], ["O", "4e", 0.1976, 0.7346, 0.0626], ["O", "4e", 0.3385, 0.1459, 0.0449]]}}, "values": {"formation_energy_eV_per_atom": -2.481, "energy_above_hull_meV_per_atom": 0, "cohesive_energy_eV_per_atom": 5.95, "band_gap_eV": 0.85, "gap_is_direct": false, "least_direct_gap_eV": 0.88, "density_g_per_cm3": 8.67, "volume_Å3_per_atom": 15.8, "magnetic_order": "antiferromagnetic", "kind_of_order_is_decided_in_this_method": true, "net_moment_μB_per_formula_unit": 0.0, "formation_energy_with_spin_orbit_eV_per_atom": -2.485, "band_gap_with_spin_orbit_eV": 0.72, "dimensions_of_bonding": 3, "is_polar": false, "nearest_neighbours_Å": {"Ir–O": 1.92, "Ac–O": 2.52}, "neighbours": {"Ac": "8 O at 2.52 to 2.82 Å [1 more O at 3.34 Å]", "Ir": "6 O (2 at 1.92 and 4 at 1.94 Å) [IrO₆ octahedron]", "O1": "1 Ir at 1.92 Å and 2 Ac at 2.52 Å", "O2": "1 Ir at 1.94 Å and 3 Ac (1 at 2.62, 1 at 2.72 and 1 at 2.82 Å)", "O3": "1 Ir at 1.94 Å and 3 Ac (1 at 2.52, 1 at 2.63 and 1 at 2.69 Å)"}, "shortest_distances_of_other_pairs_Å": {"Ac–Ir": 3.3}, "lowest_mixture_of_other_formulas": [{"formula": "Ac3Ir3O11", "space_group": "Pn-3", "share_of_atoms": 0.63, "formation_energy_eV_per_atom": -2.195, "structure_is_by_analogy": true}, {"formula": "Ac2O2(O2)", "space_group": "C2/m", "share_of_atoms": 0.333, "formation_energy_eV_per_atom": -3.087, "structure_is_by_analogy": true}, {"formula": "O2", "space_group": "C2/m", "share_of_atoms": 0.037, "formation_energy_eV_per_atom": -0.028, "structure_is_from": "the Materials Project"}], "energy_above_that_mixture_meV_per_atom": -69}, "notes_on_the_results": {"notes": ["Through its 8 O, Ac shares a face with 1 Ir, edges with 4 Ac and 2 Ir, and corners with 6 Ac and 1 Ir. Through its 6 O, Ir shares faces with 2 Ac, edges with 4 Ac, and corners with 2 Ac.", "The relaxed crystal is itself among the listed phases, one from Alexandria.", "The band gap is indirect, from the zone-boundary point k = (0.5, 0, −0.5) to the zone-boundary point k = (0, 0, 0.5). The least direct gap lies at the zone-boundary point k = (0, 0, 0.5). Here k is in the reciprocal axes of the conventional cell.", "Without a U, the gap in r²SCAN of a compound with moments on an open d shell can be several times too narrow."]}, "run_times": {"relaxation_and_ground_state": ["The learned potential PET-MAD, first guess at the structure, which DFT may not use (18 atoms): 16 s on 4 vCPUs (AMD EPYC).", "r²SCAN single point, 6 runs (18 atoms): from 25 s (48 k-points, light settings) to 59 s (36 k-points, spin-polarised) on 4 vCPUs (Intel Xeon), summing to 4.4 min.", "r²SCAN single point, 10 runs (spin-polarised): from 18 s (18 atoms, 48 k-points, light settings) to 47 s (18 atoms, 192 k-points) on 16 vCPUs, summing to 5.6 min.", "r²SCAN relaxation (18 atoms, 72 k-points, spin-polarised, 7 steps): 3.4 min on 16 vCPUs (Intel Xeon).", "r²SCAN single point with band energies, 3 runs (18 atoms, spin-polarised): from 27 s (48 k-points, bands at 18 k-points) to 2.6 min (140 k-points, bands at 266 k-points) on 16 vCPUs (Intel Xeon), summing to 4.8 min.", "r²SCAN+SOC single point with band energies, 2 runs (18 atoms, 48 k-points): 5.7 min (bands at 18 k-points) and 29 min (with a search for the band edges over many further k-points) on 16 vCPUs (Intel Xeon).", "Together these used 13 vCPU-hours."]}}